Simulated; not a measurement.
{"formula": "C6H18Cl2N18NiO4", "space_group": "P3", "property": "orbital make-up of the electronic states", "method": {"name": "r²SCAN+rVV10, with Löwdin's projections of the states", "program": "our DFT code", "known_error": "In our tests on 61 crystals, our DFT code and VASP agreed within 0.05 eV on a centre and 1 point on a share nine times in ten, but another choice of orbitals often changes a share by 10 to 60% of itself, and typically moves a centre by 0.1 eV, or by 0.3 for an early metal's d and 0.7 for a metal's p."}, "notes": ["Our DFT code projects the states on free atoms' orbitals, made orthogonal by Löwdin's method, and our own script averages over energy, so counts and shares are approximate.", "A shell's centre is the mean energy of the middle 80% of its filled states, over all its element's atoms, and its marks are the means around their 10% and 90% points. Its count includes its share of the bonds, so a formally empty shell has one too.", "Energies are from the valence-band top, and states are counted down to −12 eV. A shell may have gaps between its marks, so its centre is a mean and needn't be a level. Weight in a distant band can pull a mark far out, and the centre too.", "The shares of the highest filled and the lowest empty state are means over any states that are degenerate with them. Those within 0.3 eV can differ, since a flatter band nearby can outweigh that state.", "The rest of the states lies in shells that aren't named, such as most elements' outer s, or in no orbital, as between the atoms. Most metals' empty p shells aren't projected on, so their neighbours' counts and shares take in part of that weight.", "The remaining notes are on the crystal's structure and ground state.", "Without a U, the gap in r²SCAN+rVV10 of a compound with moments on an open d shell can be several times too narrow.", "r²SCAN+rVV10 can choose the wrong magnetic order, or give one to a crystal that really has none."], "caution": "Some of these results are doubtful; see the notes after them.", "structure": {"cell": {"a": 9.155, "c": 6.107}, "sites": [["Ni", "1a", 0, 0, 0.0034], ["C", "3d", 0.0658, 0.3927, 0.4091], ["C", "3d", 0.3123, 0.0238, 0.0853], ["O", "1b", "1/3", "2/3", 0.1273], ["O", "3d", 0.1845, 0.6677, 0.8106], ["N", "3d", 0.0435, 0.2055, 0.1766], ["N", "3d", 0.0993, 0.2709, 0.3846], ["N", "3d", 0.2246, 0.1303, 0.8039], ["N", "3d", 0.3455, 0.0875, 0.8803], ["N", "3d", 0.4206, 0.0134, 0.2267], ["N", "3d", 0.4815, 0.4087, 0.1865], ["H", "3d", 0.0281, 0.6377, 0.193], ["H", "3d", 0.0939, 0.4731, 0.5505], ["H", "3d", 0.2005, 0.0956, 0.6433], ["H", "3d", 0.2742, 0.258, 0.8126], ["H", "3d", 0.4679, 0.1688, 0.8374], ["H", "3d", 0.4968, 0.345, 0.3139], ["Cl", "1b", "1/3", "2/3", 0.8904], ["Cl", "1c", "2/3", "1/3", 0.5969]], "relaxed_in": "r²SCAN+rVV10", "starting_structure": "a measured one from the Crystallography Open Database"}, "values": {"filled_shells": {"Ni 3d": {"electrons_per_atom": 8.3, "centre_eV": -1.48, "lower_mark_eV": -4.4, "upper_mark_eV": -0.1}, "C 2p": {"electrons_per_atom": 2.2, "centre_eV": -6.35, "lower_mark_eV": -11.0, "upper_mark_eV": -1.5}, "O 2p": {"electrons_per_atom": 4.7, "centre_eV": -4.2, "lower_mark_eV": -8.9, "upper_mark_eV": -1.8}, "N 2p": {"electrons_per_atom": 3.6, "centre_eV": -5.59, "lower_mark_eV": -10.2, "upper_mark_eV": -1.3}, "H 1s": {"electrons_per_atom": 0.5, "centre_eV": -7.71, "lower_mark_eV": -10.4, "upper_mark_eV": -3.5}, "Cl 3p": {"electrons_per_atom": 3.5, "centre_eV": -2.81, "lower_mark_eV": -8.8, "upper_mark_eV": -1.5}}, "shares_within_0.3_eV_of_the_valence_band_top_percent": {"Ni 3d": 41, "N 2p": 40, "C 2p": 9, "H 1s": 2, "the rest": 7}, "shares_within_0.3_eV_of_the_conduction_band_bottom_percent": {"Ni 3d": 76, "N 2p": 13, "C 2p": 1, "H 1s": 1, "the rest": 9}, "shares_of_the_highest_filled_state_percent": {"N 2p": 44, "Ni 3d": 37, "C 2p": 5, "H 1s": 1, "Cl 3p": 1, "the rest": 11}, "shares_of_the_lowest_empty_state_percent": {"Ni 3d": 76, "N 2p": 13, "C 2p": 1, "H 1s": 1, "the rest": 9}, "other_spins_edge_below_the_valence_band_top_eV": 0.1, "other_spins_edge_above_the_conduction_band_bottom_eV": 0.94, "top_and_bottom_have_opposite_spins": true}, "ground_state": {"method": "r²SCAN+rVV10", "program": "our DFT code", "energy_above_hull_meV_per_atom": 424, "magnetic_order": "ferromagnetic", "kind_of_order_is_decided_in_this_method": false}, "notes_on_the_results": {"notes": ["What a shell has below the lowest energy that is counted, as in the 2s bands of N, O and F, is left out, so its count can be short. That limit may run through a band here, so the marks and centres of C 2p, N 2p and H 1s may depend on it.", "The remaining notes are on the crystal's structure and ground state.", "The magnetic order is undecided, since the lowest states are too close to rank with confidence."]}, "run_times": {"this_property": ["Our DFT code, r²SCAN+rVV10 single point with density of states (49 atoms, 4×4×4 k-mesh, 441-point k-mesh for the density of states, spin-polarised): 4.0 min on 16 vCPUs (Intel Xeon)."]}}